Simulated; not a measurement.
{"formula": "Mn2FeReO6", "space_group": "P2_1/c", "property": "altermagnetism and spin splitting", "method": {"name": "r²SCAN+U (U = 1.7 eV on Mn and 2.5 eV on Fe)", "program": "dft", "known_error": "Its classing of a given order agreed with a second analysis for all 137 antiferromagnets in our tests, and r²SCAN overstated the largest splitting by 40% in the one metal that we set against photoemission (Yang et al., arXiv:2405.12575)."}, "notes": ["These values belong to the calculated collinear order, which may well not be the real one, and another order would have others.", "In the calculated order, spins are opposed in all of the Fe–Mn pairs at 3.07 Å and in all of the Mn–Re pairs at 3.11 Å. The real crystal's pattern can be another.", "A mean splitting is over a k-mesh with points where symmetry allows no splitting, which in our tests made it typically 5% too low, and can hide most of a small one.", "The remaining notes are on the crystal's structure and ground state.", "The magnetic orders were compared without spin–orbit coupling, which is strong on Re, and can change which is lowest.", "r²SCAN+U can choose the wrong magnetic order, or give one to a crystal that really has none."], "caution": "The crystal's structure or ground state is in some doubt; see the notes after the results.", "values": {"is_altermagnet": true, "largest_spin_moment_within_a_sphere_μB": 4.14, "wave_type": "d", "mean_splitting_in_the_top_1_eV_of_filled_states_eV": 0.072, "mean_splitting_in_the_bottom_1_eV_of_empty_states_eV": 0.045, "largest_splitting_in_those_filled_states_eV": 0.272, "is_clearly_below_other_sorts_of_order": null, "best_other_order_less_best_altermagnet_meV_per_magnetic_atom": 2.8}, "measured": ["Measured: ordered moment 4.86 μB (for Fe, 1.5 K, neutron powder diffraction)."], "structure": {"cell": {"a": 5.214, "b": 5.349, "c": 9.351, "beta": 124.26}, "sites": [["Mn", "4e", 0.2373, 0.0487, 0.7462], ["Fe", "2a", 0, 0, 0], ["Re", "2d", 0.5, 0, 0.5], ["O", "4e", 0.1315, 0.1819, 0.4417], ["O", "4e", 0.2546, 0.7023, 0.4246], ["O", "4e", 0.3936, 0.0712, 0.2705]], "relaxed_in": "r²SCAN+U (U = 1.7 eV on Mn and 2.5 eV on Fe)", "starting_structure": "a calculated one from the Materials Project"}, "ground_state": {"method": "r²SCAN+U", "program": "dft", "energy_above_hull_meV_per_atom": 58, "magnetic_order": "antiferromagnetic"}, "notes_on_the_results": {"notes": ["It is an altermagnet, of d-wave type. No translation or inversion takes one spin's atoms to the other's, but a twofold screw rotation does. So the two spins' bands are split, with a sign that changes across two surfaces through Γ. Of the orders that were searched, the best that isn't an altermagnet lies 2.8 meV per Mn or Fe or Re atom higher. An order that alternates from cell to cell is no altermagnet. For each of the 7 distinct ways to double the cell, the one that is most like this order was also run, with no atom moved from this order's own relaxed structure. The lowest of those, which alternates across the (001) planes, lies 7 meV per Mn or Fe or Re atom higher. The energy that is given for the best other order counts the lowest of the doubled cells too.", "The splittings leave out spin–orbit coupling, and are between each band and the same band of the other spin at its k-point. The largest splitting found in the top 1 eV of the filled states is 0.27 eV, between −0.81 and −0.54 eV from the valence top, at a point near k = (0.21, 0.21, −0.11). Bands are paired in order of energy, which understates a splitting where they cross. Here k is in the reciprocal axes of the conventional cell. Spin–orbit coupling can quench or turn the moments of Re, so the real order is unsure.", "The remaining notes are on the crystal's structure and ground state.", "The crystal has moments on Re, which has no U, and in our tests on such compounds so narrow a gap in r²SCAN+U was typically a seventh of HSE06's."]}, "run_times": {"this_property": ["r²SCAN+U single point, 8 runs (spin-polarised): from 19 s (20 atoms, 96 k-points) to 2.1 min (40 atoms, 48 k-points) on 16 vCPUs, summing to 12 min."]}}